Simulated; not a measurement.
{"formula": "Zr4NiN2", "space_group": "Cmcm", "property": "optical response and colour of a metal", "method": {"name": "r²SCAN", "program": "dft", "known_error": "In our tests on 21 metals, its reflectance near 633 nm missed the measured one by 4 percentage points in the median, but by 19 to 28 in copper, TiN and AuAl₂, and in an earlier test by 38 in VN."}, "notes": ["The spectrum is that of independent particles, without local fields or spin–orbit coupling. The free electrons' damping isn't calculated, but taken as 0.1 eV. The transitions between bands are smeared by 0.1 eV, and their lifetimes, which would smooth peaks and dips, are left out.", "A reflectance is a flat surface's at normal incidence, and the colour is that of its mirror reflection in daylight. They and ε are means over polarisations. The film is free-standing and has that mean ε, and the sunlight is AM1.5G. The sphere is far smaller than the wavelength, and a value for a range is a mean over photon energy.", "The lowest plasmon is taken as the first energy at which ε₁ rises through zero with an ε₂ under 2, or under 5 if that zero is sharp. The strongest peak of energy loss can lie far higher. Over 8 eV ε₁ often grazes zero, so the plasmon can be many eV wide, and another zero could have counted. Its energy hasn't been tested against measurement."], "values": {"unscreened_plasma_energy_of_free_electrons_eV": 3.23, "least_unscreened_plasma_energy_over_polarisations_eV": 2.25, "polarisation_of_plasmon_and_onset": "along a", "lowest_plasmon_eV": 16.51, "interband_onset_eV": null, "reflectance_percent": {"450 nm": 45, "550 nm": 45, "633 nm": 49, "650 nm": 50}, "permittivity_at_633_nm": {"ε1": 2.4, "ε2": 16}, "interband_ε2": {"0.5 eV": 56, "0.75 eV": 39, "1 eV": 30, "1.25 eV": 23, "1.5 eV": 19, "2 eV": 16, "3 eV": 13, "5 eV": 9.2}, "colour_CIELAB": {"L*": 74, "a*": 2, "b*": 1, "C*": 3}, "sunlight_absorbed_by_an_opaque_piece_percent": 47, "daylight_through_a_10_nm_film_percent": 30, "width_of_hyperbolic_range_eV": 0.0, "absorption_of_a_small_sphere_in_water_um2_per_um3": {"400 to 700 nm": 16, "700 to 1350 nm": 5.7}, "mean_interband_ε2_from_800_to_2500_nm": 32}, "structure": {"cell": {"a": 3.296, "b": 10.975, "c": 11.65}, "sites": [["Zr", "4a", 0, 0, 0], ["Zr", "4c", 0, 0.4336, 0.25], ["Zr", "8f", 0, 0.2663, 0.6106], ["Ni", "4c", 0, 0.1131, 0.25], ["N", "8f", 0, 0.3659, 0.0604]], "relaxed_in": "r²SCAN", "starting_structure": "a calculated one from the Alexandria database"}, "ground_state": {"method": "r²SCAN", "program": "dft", "energy_above_hull_meV_per_atom": 2, "magnetic_order": "none"}, "notes_on_the_results": {"notes": ["The free electrons' plasma energy is 3.23 eV (4.0 along a, 3.1 along b and 2.2 along c). The plasmon is given for light polarised along a, where the crystal conducts best. That polarisation's ε₁ first rises through zero at 2.28 eV, but with an ε₂ of 12 that is too damped to count as a plasmon. The lowest zero that is sharp, or has little loss, is the plasmon at 16.51 eV.", "For light polarised along a, the ε₂ of the transitions between bands is already over 1 at 0.3 eV, the lowest energy that is looked at, so no onset is given. A clear window, in which it stays under 1 just above the plasmon, is looked for only where the plasmon lies under 5 eV.", "At 633 nm, by axis, ε is −3.2 + 14i along a, 0.98 + 15i along b and 9.4 + 18i along c. Depending on the polarisation, it reflects 53% along a, 48% along b and 46% along c, a contrast of 7 points.", "The absorption of a small sphere of it in water has no strong, clear peak between 0.5 and 5 eV, but rises to 45 μm² per μm³ by 5 eV. The sphere's plasmon needs ε₁ near −3.5 and a small ε₂.", "From 0.46 eV to 2.28 eV, ε₁ is negative for one polarisation and positive for another, and that is the widest of several such stretches. But to count as hyperbolic it has to be larger in size than ε₂ in both, and no such range is 0.05 eV wide. Within that stretch it comes nearest at 1.08 eV, where ε is −19 + 31i along a, −4.3 + 35i along b and 11 + 15i along c."]}, "run_times": {"this_property": ["r²SCAN single point with independent-particle optics (14 atoms, 324 k-points, 194 bands, k·p interpolation between the k-points): 3.0 min on 4 vCPUs (AMD EPYC)."]}}